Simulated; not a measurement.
{"material": "amorphous Si₅₆La₃₆Al₈ oxynitride with 15% N", "nominal_atomic_percent": {"Al": 3.01, "La": 13.56, "N": 9.35, "O": 52.99, "Si": 21.09}, "how_its_cells_were_made": "The learned potential PET-MAD-S 1.6 cooled 6 melts of about 100 atoms (starting temperature 3600 to 4200 K) at 80 to 93 K/ps, with its pressure corrected to DFT's, to 45% of their starting temperature, and then to 300 K in a few ps. VASP, in r²SCAN+rVV10 without spin, then relaxed each glass's atoms and volume at 0 K. Springs kept the hot anions from pairing. So fast a quench leaves more disorder than a real glass has, and the composition may really crystallise or unmix.", "cell": "Number 6 of 6. One cell's values scatter about the glass's.", "atoms_in_the_cell": {"Al": 3, "La": 14, "N": 9, "O": 54, "Si": 21}, "structure": {"method": "A learned potential's quench, last relaxed in r²SCAN+rVV10 by our DFT code.", "cubic_cell_side_angstrom": 11.109, "positions_angstrom": {"Al": [[6.76, 3.99, 0.28], [1.6, 6.19, 4.87], [4.28, 2.19, 10.42]], "La": [[4.78, 6.6, 5.47], [4.89, 3.02, 2.84], [1.03, 2.66, 9.38], [7.79, 10.5, 2.75], [4.13, 9.43, 8.79], [9.18, 7.15, 6.16], [10.96, 10.18, 8.83], [0.16, 1.27, 4.01], [1.24, 3.93, 1.82], [6.56, 4.63, 8.17], [8.69, 2.14, 7.9], [0.85, 6.63, 10.02], [3.0, 9.69, 3.61], [7.81, 8.16, 10.38]], "N": [[6.01, 2.0, 8.11], [2.08, 9.6, 7.21], [7.26, 5.75, 6.34], [8.63, 5.11, 4.01], [6.47, 10.2, 8.57], [8.64, 0.61, 4.82], [7.46, 3.03, 5.75], [9.23, 0.1, 7.61], [4.56, 7.0, 1.33]], "O": [[9.44, 6.31, 9.95], [10.53, 3.69, 7.95], [1.92, 10.85, 11.06], [8.81, 0.67, 1.28], [3.83, 0.49, 7.25], [2.34, 8.94, 1.69], [1.79, 4.93, 8.61], [5.86, 4.73, 4.3], [10.34, 3.22, 2.85], [5.97, 0.78, 5.7], [0.15, 7.88, 7.75], [7.92, 7.96, 8.04], [0.37, 5.34, 3.72], [7.56, 1.16, 10.05], [4.84, 0.56, 10.05], [9.02, 10.08, 10.4], [7.77, 9.45, 6.05], [0.27, 5.65, 6.22], [5.45, 7.79, 9.95], [2.91, 4.94, 5.18], [2.58, 8.42, 10.18], [0.67, 8.01, 5.08], [2.3, 2.76, 3.93], [6.6, 8.96, 1.34], [2.77, 6.96, 3.57], [3.63, 3.26, 9.18], [0.24, 8.78, 10.94], [1.78, 6.23, 1.11], [7.01, 4.22, 1.97], [0.93, 1.43, 1.81], [3.47, 4.75, 2.25], [6.17, 5.5, 10.63], [10.39, 9.9, 5.72], [6.65, 1.51, 3.37], [4.16, 2.71, 5.93], [0.44, 10.08, 3.36], [1.3, 0.87, 7.95], [2.75, 2.16, 0.24], [5.46, 8.4, 6.92], [10.93, 4.38, 10.91], [3.62, 5.78, 10.15], [10.39, 3.46, 5.36], [3.42, 0.46, 2.2], [2.51, 7.13, 6.31], [10.18, 1.3, 10.01], [8.25, 3.94, 10.41], [1.56, 3.18, 6.51], [9.04, 5.61, 1.28], [5.2, 8.46, 3.59], [2.02, 0.39, 5.28], [9.37, 8.45, 3.85], [5.45, 2.89, 0.36], [4.45, 5.31, 7.7], [7.03, 6.8, 2.59]], "Si": [[7.92, 5.46, 2.48], [9.42, 5.0, 10.89], [1.37, 8.2, 6.7], [1.75, 9.21, 0.24], [6.86, 9.07, 7.4], [2.27, 0.85, 1.14], [5.8, 7.84, 2.21], [7.22, 1.58, 4.9], [10.18, 4.36, 3.97], [8.94, 0.55, 10.79], [6.25, 0.64, 9.17], [4.9, 6.55, 10.81], [2.74, 3.36, 5.37], [7.29, 4.57, 5.11], [2.25, 0.12, 6.84], [10.75, 9.1, 4.31], [8.95, 10.65, 6.08], [0.19, 4.1, 6.6], [5.01, 1.56, 6.78], [3.38, 4.83, 8.81], [3.1, 6.35, 2.06]]}}, "density": {"method": "The volume that VASP's r²SCAN+rVV10 gave after the learned potential's quench.", "known_error": "It was 4% from the measured density (root mean square) in 45 oxide glasses and dense films.", "g_per_cm3": 4.37}, "thermal_conductivity": {"method": "Calculated by the harmonic theory of Allen and Feldman, in r²SCAN+rVV10 without spin, by our plane-wave PAW DFT code. That relaxed the cell's atoms again at its volume, to 0.003 eV/Å, and found its force constants by perturbation theory, at 500 eV and Γ. They were interpolated to 4×4×4 wavevectors, with the long-ranged forces of the Born charges. A mode's diffusivity sums its couplings to the others by the heat flux, and we gave that sum's delta function a Gaussian's standard deviation of 1.3 meV, which is four spacings of the lower half of the modes. The modes have Bose–Einstein statistics, and the structure is frozen at every temperature. Anharmonicity, the long free paths of sound waves, any electrons' heat and a film's interfaces are left out.", "known_error": "It usually reads low, and it failed its check on films. For about 55 bulk oxide glasses at room temperature, it gave a median 0.8 of the measured value, and 0.65 to 1.1 for eight in ten. About a quarter of those were measured as diffusivities, which we multiplied by our own heat capacities. For 19 oxide and nitride films the median was 0.8 too, but that range was 0.5 to 1.6, and it predicted the changes between one laboratory's films no better than assuming none. In–Zn and In–Ga–Zn oxides read 0.45 to 0.75, and no oxide of Hf or Zr could be checked. Other temperatures are nearly unchecked, and the cold values can be much lower still, as Si₃N₄'s was at 100 K.", "at_300_k_w_per_m_k": 0.65, "along_x_y_and_z_at_300_k_w_per_m_k": [0.712, 0.657, 0.581], "by_temperature_w_per_m_k": {"100 K": 0.34, "150 K": 0.456, "200 K": 0.54, "250 K": 0.603, "300 K": 0.65, "400 K": 0.714, "500 K": 0.753, "600 K": 0.778}}, "dielectric_response": {"method": "Perturbation theory in r²SCAN+rVV10 by our DFT code, on a shifted 2×2×2 mesh, with the ions' part from the harmonic modes at Γ. One soft mode can dominate that part in a cell.", "known_error": "These weren't themselves checked against measurements. In 356 oxide cells both constants were a median 2% above those of a method in VASP, whose static constant erred by about 25% against measured oxides. That one was 1.6 to 1.8 times too high for five of nine films with much La or Zr, and only 0.4 to 0.6 of the four highest measured constants, those of Nb₂O₅, SrTa₂O₆, LaLuO₃ and a bismuth borate.", "electronic_dielectric_constant": 3.39, "static_dielectric_constant": 13.4, "mean_born_charges_e": {"Al": 2.92, "La": 4.0, "N": -2.47, "O": -2.03, "Si": 3.19}}, "run_times": ["r²SCAN+rVV10 relaxation, perturbation theory with a field and Allen–Feldman sums in our DFT code (101 atoms): 531 s on 16 vCPUs (AMD EPYC)."]}